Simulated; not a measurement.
{"material": "amorphous NbTaO₅ on InP", "family": "amorphous insulators on silicon, germanium and other cubic channels", "design": {"channel": "InP", "host": "Ta", "guest": "Nb", "share": 0.5, "nitrogen": 0}, "what": "one cell of amorphous NbTaO₅", "formula": "Nb14Ta14O70", "method": "Quenched from the melt with the learned potential PET-MAD, which also gave the vibrations, and relaxed with its cell in r²SCAN (our DFT code). The gap with vibrations is from one snapshot, so its difference from the gap at rest is noisy. A gap is at Γ. It passes over one filled level for every 20 anions, and up to as many empty ones that are spread over fewer than ten atoms. The number of empty levels that are passed over is 0 in r²SCAN, 0 in HSE06, and in dielectric-dependent PBE0 0 at rest and 1 in the snapshot. So those four gaps may not all end on the same level. With no empty level passed over in each, and the same filled ones, the gaps would be 3.56, 4.57, 5.12 and 4.93 eV. Our DFT code is version 0.2.0, and VASP is version 6.6.1, in our patched build r10. PET-MAD gives forces in two ways, as the gradient of its energy and by a quicker direct prediction, which needn't agree with it. This cell was quenched with the gradient, and the glasses in the method's own check against measurements with the direct forces. The optical permittivity is from r²SCAN in VASP.", "check_against_measurements": {"summary": "This method failed its check, against internal photoemission from one group on 12 channels and photoemission from seven groups on silicon. Between channels, a change in the insulator's conduction edge over the channel's valence edge was 0.68 eV off (root mean square), where 0.5 was allowed and predicting no change gives 0.70. A change of insulator was 0.69 eV off for electrons, against 0.64, and 0.87 for holes, against 0.92. Without silica, both were about twice as far off as predicting no change. Against internal photoemission, the conduction edges of insulators other than silica lay 0.5 eV too low on silicon, on average, and 0.5 eV too high on germanium. Barriers for holes were 0.7 eV too high on average, and Al₂O₃'s and HfO₂'s on silicon 0.9 to 2.3 eV too high. Nine of the alloy channels weren't compared, SiGe among them. The channel's gap, which the barrier for electrons subtracts, is unchecked, as are the density, the permittivity and the bonds.", "properties": {}}, "caveats": ["By our own rule, a cell is partly crystallised if its cations' strongest Bragg peak is over half a perfect crystal's. Glassy ones have 0.15 to 0.4 of it, and some lie between.", "The hybrid's gaps of these glasses can miss those of real films by about 2 eV either way. Silica's is 9.9 eV against a measured 8.9 (Afanas'ev and Stesmans, 2000)."], "quench_ps": 13.8, "partly_crystallised": false, "density_g_cm3": 5.675, "optical_permittivity_zz": 4.432, "gap_ev": {"r2scan": 3.564, "hse06": 4.573, "dielectric_dependent_pbe0": 5.118, "dielectric_dependent_pbe0_with_vibrations": 5.053}, "cations": {"Nb": {"anions_around": 5.357, "median_bond_angstrom": 1.95}, "Ta": {"anions_around": 5.643, "median_bond_angstrom": 1.965}}, "largest_force_left_ev_angstrom": 0.049, "structure_from_learned_potential": {"lattice_angstrom": [[11.454, 0.0, 0.0], [0.0, 11.454, 0.0], [0.0, 0.0, 11.454]], "sites_fractional": [["O", 0.3681, 0.9001, 0.2665], ["O", 0.2033, 0.1222, 0.7388], ["O", 0.6023, 0.3068, 0.016], ["O", 0.0915, 0.591, 0.1523], ["Ta", 0.3141, 0.8752, 0.8622], ["O", 0.166, 0.1951, 0.9751], ["O", 0.3515, 0.8786, 0.7042], ["Ta", 0.0979, 0.6549, 0.52], ["O", 0.6891, 0.8237, 0.0095], ["O", 0.9692, 0.4409, 0.8173], ["Nb", 0.4636, 0.9398, 0.5896], ["O", 0.9818, 0.6287, 0.3847], ["O", 0.0675, 0.8366, 0.207], ["O", 0.3919, 0.2903, 0.9196], ["O", 0.6898, 0.5426, 0.662], ["Nb", 0.5478, 0.5771, 0.7473], ["Nb", 0.7478, 0.9901, 0.4278], ["Ta", 0.3248, 0.1762, 0.021], ["O", 0.6223, 0.2589, 0.5134], ["Ta", 0.4676, 0.4083, 0.0199], ["O", 0.0268, 0.8094, 0.5353], ["O", 0.0155, 0.1543, 0.2011], ["O", 0.9508, 0.7081, 0.7831], ["Nb", 0.3276, 0.2792, 0.2996], ["O", 0.5949, 0.719, 0.8007], ["O", 0.8485, 0.9717, 0.5535], ["O", 0.597, 0.9847, 0.479], ["O", 0.9915, 0.9923, 0.362], ["O", 0.1114, 0.6134, 0.9292], ["O", 0.9897, 0.1729, 0.8294], ["O", 0.1673, 0.348, 0.247], ["O", 0.413, 0.1022, 0.5864], ["Nb", 0.8971, 0.836, 0.6956], ["O", 0.2033, 0.7313, 0.4023], ["O", 0.6282, 0.6982, 0.2156], ["O", 0.5764, 0.9246, 0.6996], ["O", 0.7868, 0.8864, 0.7953], ["O", 0.0056, 0.9612, 0.698], ["O", 0.6492, 0.3986, 0.3127], ["O", 0.8543, 0.7123, 0.1671], ["Ta", 0.8009, 0.5757, 0.5469], ["Nb", 0.2336, 0.6261, 0.0535], ["Nb", 0.3498, 0.755, 0.3415], ["O", 0.0572, 0.1503, 0.5537], ["O", 0.3974, 0.3858, 0.3817], ["O", 0.2436, 0.1957, 0.4138], ["O", 0.2968, 0.0325, 0.9263], ["O", 0.2026, 0.987, 0.5277], ["Ta", 0.4498, 0.0376, 0.2092], ["Ta", 0.0332, 0.9816, 0.519], ["O", 0.3018, 0.7356, 0.9491], ["O", 0.5713, 0.2145, 0.7569], ["O", 0.398, 0.6074, 0.6839], ["O", 0.8085, 0.7364, 0.5874], ["O", 0.7702, 0.1435, 0.3678], ["O", 0.656, 0.0468, 0.901], ["O", 0.4548, 0.621, 0.3658], ["Ta", 0.3072, 0.4685, 0.6332], ["Nb", 0.5035, 0.2553, 0.6215], ["O", 0.309, 0.6855, 0.1883], ["O", 0.1497, 0.9005, 0.8528], ["O", 0.2907, 0.1093, 0.1765], ["Nb", 0.6782, 0.2084, 0.911], ["O", 0.8429, 0.9551, 0.146], ["O", 0.3775, 0.31, 0.1332], ["O", 0.8158, 0.4031, 0.5127], ["O", 0.7741, 0.3088, 0.8152], ["Nb", 0.921, 0.3006, 0.8951], ["O", 0.3161, 0.4986, 0.0173], ["O", 0.2173, 0.5241, 0.5098], ["O", 0.1983, 0.466, 0.7488], ["O", 0.4846, 0.4189, 0.6514], ["O", 0.4725, 0.8913, 0.9174], ["O", 0.8909, 0.3444, 0.2981], ["Ta", 0.7512, 0.3097, 0.3988], ["O", 0.5979, 0.9489, 0.2062], ["Ta", 0.6283, 0.8851, 0.8666], ["O", 0.466, 0.1601, 0.3113], ["Ta", 0.0591, 0.578, 0.7835], ["O", 0.5251, 0.5, 0.1488], ["O", 0.7696, 0.859, 0.3384], ["O", 0.0474, 0.0042, 0.0248], ["O", 0.9718, 0.5645, 0.5976], ["O", 0.7097, 0.5935, 0.4117], ["Ta", 0.5856, 0.5608, 0.2926], ["Nb", 0.9959, 0.6919, 0.2342], ["Ta", 0.7147, 0.8347, 0.1722], ["Nb", 0.1206, 0.0659, 0.8692], ["O", 0.9811, 0.3598, 0.0464], ["Nb", 0.9948, 0.9879, 0.1739], ["O", 0.1531, 0.6733, 0.674], ["O", 0.527, 0.4991, 0.8872], ["O", 0.4254, 0.8216, 0.4815], ["O", 0.8164, 0.202, 0.9968], ["Nb", 0.2192, 0.1489, 0.5715], ["O", 0.3161, 0.2983, 0.6118], ["Ta", 0.0172, 0.3122, 0.1987], ["O", 0.475, 0.094, 0.0575]]}, "structure_after_r2scan": {"lattice_angstrom": [[10.925, -0.137, -0.167], [-0.137, 11.441, 0.209], [-0.167, 0.209, 11.605]], "sites_fractional": [["O", 0.3668, 0.8966, 0.2597], ["O", 0.1819, 0.1438, 0.7254], ["O", 0.6008, 0.3055, 0.0287], ["O", 0.073, 0.579, 0.1724], ["Ta", 0.2995, 0.8731, 0.8699], ["O", 0.1325, 0.2135, 0.9429], ["O", 0.3237, 0.8713, 0.7138], ["Ta", 0.1036, 0.6518, 0.5278], ["O", 0.6977, 0.8241, 0.0075], ["O", 0.9839, 0.4158, 0.8208], ["Nb", 0.428, 0.9425, 0.5938], ["O", 0.9596, 0.6281, 0.4133], ["O", 0.0798, 0.8275, 0.1771], ["O", 0.3798, 0.2976, 0.9093], ["O", 0.7098, 0.5447, 0.6631], ["Nb", 0.5735, 0.5813, 0.7533], ["Nb", 0.7287, 0.9882, 0.4368], ["Ta", 0.2982, 0.1785, 0.9978], ["O", 0.6197, 0.269, 0.5214], ["Ta", 0.4651, 0.4079, 0.0143], ["O", 0.0551, 0.8098, 0.5556], ["O", 0.0311, 0.1516, 0.2048], ["O", 0.9638, 0.7032, 0.7746], ["Nb", 0.3493, 0.2944, 0.2912], ["O", 0.6224, 0.7203, 0.8089], ["O", 0.8654, 0.9646, 0.5376], ["O", 0.5708, 0.9821, 0.4877], ["O", 0.0328, 0.9654, 0.3499], ["O", 0.0916, 0.5985, 0.9394], ["O", 0.9462, 0.1413, 0.8265], ["O", 0.1823, 0.3581, 0.2581], ["O", 0.41, 0.1175, 0.6085], ["Nb", 0.9079, 0.8322, 0.6908], ["O", 0.1672, 0.7228, 0.3777], ["O", 0.6154, 0.6914, 0.2107], ["O", 0.5519, 0.9203, 0.7024], ["O", 0.7922, 0.8886, 0.7804], ["O", 0.0196, 0.9739, 0.6928], ["O", 0.6613, 0.399, 0.306], ["O", 0.8554, 0.7187, 0.2011], ["Ta", 0.8107, 0.5787, 0.534], ["Nb", 0.2184, 0.6182, 0.0619], ["Nb", 0.3377, 0.7569, 0.3389], ["O", 0.0635, 0.1507, 0.5155], ["O", 0.4346, 0.4172, 0.3492], ["O", 0.282, 0.2095, 0.4122], ["O", 0.2762, 0.0384, 0.9025], ["O", 0.2287, 0.9998, 0.5362], ["Ta", 0.4422, 0.0392, 0.1822], ["Ta", 0.0517, 0.9811, 0.5051], ["O", 0.2888, 0.7367, 0.9667], ["O", 0.5766, 0.2262, 0.7707], ["O", 0.4208, 0.6284, 0.6886], ["O", 0.8176, 0.7394, 0.5803], ["O", 0.7594, 0.1402, 0.3772], ["O", 0.6682, 0.0469, 0.8963], ["O", 0.4534, 0.6404, 0.3752], ["Ta", 0.3127, 0.4957, 0.6499], ["Nb", 0.5057, 0.2683, 0.6362], ["O", 0.3003, 0.673, 0.1969], ["O", 0.1242, 0.8834, 0.8609], ["O", 0.2702, 0.0821, 0.1428], ["Nb", 0.6837, 0.2086, 0.93], ["O", 0.8545, 0.9475, 0.1545], ["O", 0.3554, 0.2981, 0.1193], ["O", 0.825, 0.4079, 0.511], ["O", 0.7829, 0.3122, 0.8448], ["Nb", 0.9467, 0.2785, 0.9153], ["O", 0.3082, 0.4993, 0.0199], ["O", 0.23, 0.5334, 0.5078], ["O", 0.2142, 0.4577, 0.7723], ["O", 0.4879, 0.4337, 0.6644], ["O", 0.4694, 0.8905, 0.9166], ["O", 0.901, 0.3339, 0.3103], ["Ta", 0.7541, 0.3095, 0.4042], ["O", 0.5884, 0.9468, 0.1786], ["Ta", 0.6321, 0.8894, 0.8629], ["O", 0.4712, 0.1635, 0.2785], ["Ta", 0.0652, 0.5595, 0.7879], ["O", 0.5179, 0.4947, 0.145], ["O", 0.74, 0.8707, 0.3391], ["O", 0.0425, 0.0134, 0.0081], ["O", 0.9834, 0.5551, 0.6142], ["O", 0.6943, 0.5893, 0.4134], ["Ta", 0.5657, 0.5498, 0.2949], ["Nb", 0.01, 0.6941, 0.2563], ["Ta", 0.7093, 0.828, 0.1699], ["Nb", 0.0892, 0.0491, 0.8379], ["O", 0.9931, 0.3602, 0.0586], ["Nb", 0.015, 0.9852, 0.1604], ["O", 0.1831, 0.648, 0.6806], ["O", 0.5378, 0.5007, 0.8925], ["O", 0.3815, 0.8235, 0.4898], ["O", 0.8286, 0.1919, 0.0189], ["Nb", 0.2279, 0.1715, 0.5718], ["O", 0.3148, 0.3205, 0.6088], ["Ta", 0.0262, 0.3096, 0.2099], ["O", 0.4655, 0.1055, 0.034]]}, "run_times": ["r²SCAN and HSE06 on the channel's crystal in our DFT code (8 atoms): 28 s on 16 vCPUs (AMD EPYC).", "melt and quench of the insulator on the channel with PET-MAD, 10 runs (233 atoms): 702 to 1,533 s each on 16 vCPUs (AMD EPYC, Intel Xeon).", "r²SCAN relaxation of the stack in our DFT code, 10 runs (233 atoms): 238 to 518 s each on 16 vCPUs (AMD EPYC, Intel Xeon).", "melt, quench and vibrations of the glass with PET-MAD, on its energy's gradient, 6 runs (98 atoms): 2,170 to 2,388 s each on 4 vCPUs (Intel Xeon).", "r²SCAN relaxation of the glass in our DFT code, 6 runs (98 atoms): 150 to 991 s each on 16 vCPUs (AMD EPYC, Intel Xeon).", "levels of the glass in our DFT code, once with HSE06 and twice with dielectric-dependent PBE0, 6 runs (98 atoms): 234 to 386 s each on 16 vCPUs (AMD EPYC)."]}